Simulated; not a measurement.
{"formula": "C6H15N3OP2", "space_group": "P-3", "property": "relaxed structure and formation energy", "method": {"name": "r²SCAN+rVV10", "program": "dft", "known_error": "On molecular and organic crystals with hydrogen in our tests, none with a Hubbard U, it put 14 formation energies 0.1 eV per atom below their measured enthalpies, and made volumes 5% too small, on average. Its competing phases and elements may have used any of our builds. Put on one zero, their energies agreed within 0.13 meV per atom in nine of ten, but about one magnetic run in fifty ended in another state."}, "notes": ["The hull is built from a list of measured and predicted phases of these elements, in the same method. Most of those were relaxed by a learned potential and then loosely by DFT, which in a few left the potential's cell as it was.", "The formation energy leaves out zero-point energy, which matters with so much hydrogen.", "The cohesive energy is relative to free atoms, and not to free molecules.", "An organic compound can lie far above the hull and still keep, since its bonds change only over high barriers.", "The groups are judged by their atoms' distances, and leave out bonds to metals.", "A label such as C1 counts that element's sites, in the structure's order.", "The formation energy is relative to graphite, H₂ molecules, black P (measured enthalpies usually start from red P or else from white P, which lies higher), O₂ molecules and N₂ molecules.", "Our list of phases has no other structure of this formula, so none was compared.", "In a crystal of molecules, the gap in r²SCAN+rVV10 was typically 35 to 45% narrower than by G₀W₀ in our tests."], "structure": {"cell": {"a": 7.188, "c": 10.437}, "sites": [["C", "6g", 0.0369, 0.327, 0.1604], ["C", "6g", 0.2068, 0.8022, 0.6528], ["H", "6g", 0.0381, 0.356, 0.0576], ["H", "6g", 0.0489, 0.739, 0.6074], ["H", "6g", 0.0244, 0.3266, 0.6337], ["H", "6g", 0.0897, 0.2099, 0.1749], ["H", "6g", 0.1539, 0.4778, 0.2065], ["P", "2d", "1/3", "2/3", 0.5752], ["P", "2d", "1/3", "2/3", 0.8651], ["O", "2d", "1/3", "2/3", 0.432], ["N", "6g", 0.1801, 0.7546, 0.7905]], "relaxed_in": "r²SCAN+rVV10", "before_relaxation": {"source": "a measured one from the Crystallography Open Database", "space_group": "P-3", "cell": {"a": 7.27, "c": 10.952}, "sites": [["C", "6g", 0.0346, 0.3318, 0.1594], ["C", "6g", 0.1799, 0.769, 0.6529], ["H", "6g", 0.0291, 0.344, 0.08], ["H", "6g", 0.0489, 0.7, 0.623], ["H", "6g", 0.084, 0.297, 0.641], ["H", "6g", 0.0941, 0.255, 0.176], ["H", "6g", 0.1441, 0.459, 0.202], ["P", "2d", "1/3", "2/3", 0.5811], ["P", "2d", "1/3", "2/3", 0.8564], ["O", "2d", "1/3", "2/3", 0.4455], ["N", "6g", 0.1726, 0.7432, 0.7863]]}}, "values": {"formation_energy_eV_per_atom": -0.206, "energy_above_hull_meV_per_atom": 193, "cohesive_energy_eV_per_atom": 4.12, "band_gap_eV": 4.52, "gap_is_direct": false, "least_direct_gap_eV": 4.55, "density_g_per_cm3": 1.47, "volume_Å3_per_atom": 8.65, "magnetic_order": "none", "covalent_groups_of_non_metals_per_formula_unit": {"C6H15N3OP2": 1}, "dimensions_of_bonding": 0, "is_polar": false, "nearest_neighbours_Å": {"C–H": 1.09, "C–N": 1.46, "P–O": 1.49, "P–N": 1.71}, "neighbours": {"C1": "3 H (2 at 1.09 and 1 at 1.10 Å) and 1 N at 1.46 Å", "C2": "2 H at 1.10 Å (109° apart), 1 N at 1.47 Å and 1 P at 1.82 Å (N–C–P 111°)", "H1, H2, H3, H4 and H5": "1 C at 1.09 to 1.10 Å", "P1": "1 O at 1.49 Å and 3 C at 1.82 Å", "P2": "3 N at 1.71 Å", "O": "1 P at 1.49 Å", "N": "2 C at 1.46 and 1.47 Å (115° apart) and 1 P at 1.71 Å"}, "lowest_mixture_of_other_formulas": [{"formula": "CH4", "space_group": "I-43m", "share_of_atoms": 0.571, "formation_energy_eV_per_atom": -0.258, "structure_is_from": "the Materials Project"}, {"formula": "PN2H", "space_group": "P2_12_12_1", "share_of_atoms": 0.198, "formation_energy_eV_per_atom": -0.521, "structure_is_from": "the Materials Project"}, {"formula": "(NH4)4P4O12", "space_group": "Cmce", "share_of_atoms": 0.111, "formation_energy_eV_per_atom": -1.334, "structure_is_from": "the Materials Project"}, {"formula": "C", "share_of_atoms": 0.108}, {"formula": "P", "share_of_atoms": 0.012}], "energy_above_that_mixture_meV_per_atom": 193}, "measured": ["Measured at 173 K: a = 7.270 Å and c = 10.952 Å (Thirupathi et al., Inorganic chemistry, 2007; COD 4338986). The relaxed volume is 6.8% smaller. In the measured cell, the relaxed fractional coordinates put every atom but H within 0.23 Å of its measured place, and every H within 0.58 Å. A measured place of H is often rough, above all where it was found with X-rays, which hardly see H and put it too near the atom that it is bonded to.", "Measured: volume 9.28 Å³/atom (173 K, diffraction)."], "notes_on_the_results": {"notes": ["DFT reaches this structure both by itself and after a learned potential has taken the relaxation's first steps. No distortion of lower symmetry was looked for, except any that an order of spins or orbitals brings, so the crystal may be unstable against one.", "Its volume ends 7% smaller than in the measured structure from which it began. The calculation leaves out thermal and zero-point expansion.", "The strongest bonds, judged by their lengths, form separate C₆H₁₅P₂ON₃ groups, and the shortest contact between those is H–H at 2.27 Å. Between atoms other than H it is C–N at 3.48 Å.", "The relaxed crystal is itself among the listed phases, and the Materials Project or the COD lists a sample in its space group.", "No moments survive from a start with parallel spins.", "The band gap is indirect, from a point near k = (0.38, −0.36, 0.28) to A. The least direct gap lies at A. Here k is in the reciprocal axes of the conventional cell."]}, "run_times": {"relaxation_and_ground_state": ["The learned potential PET-MAD, first guess at the structure, which DFT may not use (54 atoms): 24 s on 4 vCPUs (AMD EPYC).", "r²SCAN+rVV10 single point, 2 runs (54 atoms, spin-polarised): 8 s (18 k-points) and 11 s (24 k-points) on 16 vCPUs (AMD EPYC).", "r²SCAN+rVV10 relaxation, 4 runs (54 atoms): from 9 s (18 k-points, 5 steps) to 22 s (18 k-points, 15 steps) on 16 vCPUs (AMD EPYC), summing to 55 s.", "r²SCAN+rVV10 single point with band energies, 4 runs (54 atoms, 24 k-points): from 7 s (bands at 7 k-points) to 14 s (bands at 50 k-points) on 16 vCPUs (AMD EPYC), summing to 38 s.", "Together these used 31 vCPU-minutes."]}}